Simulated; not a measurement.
{"formula": "Ni9GaAl2", "space_group": "P4/mmm", "property": "orbital make-up of the electronic states", "method": {"name": "r²SCAN, with Löwdin's projections of the states", "program": "our DFT code", "known_error": "In our tests on 61 crystals, our DFT code and VASP agreed within 0.05 eV on a centre and 1 point on a share nine times in ten, but another choice of orbitals often changes a share by 10 to 60% of itself, and typically moves a centre by 0.1 eV, or by 0.3 for an early metal's d and 0.7 for a metal's p."}, "notes": ["Our DFT code projects the states on free atoms' orbitals, made orthogonal by Löwdin's method, and our own script averages over energy, so counts and shares are approximate.", "A shell's centre is the mean energy of the middle 80% of its filled states, over all its element's atoms, and its marks are the means around their 10% and 90% points. Its count includes its share of the bonds, so a formally empty shell has one too.", "Energies are from the Fermi level, and states are counted down to −12 eV, or −17 for Ga 4s, Ga 4p and Al 3p. A shell may have gaps between its marks, so its centre is a mean and needn't be a level. Weight in a distant band can pull a mark far out, and the centre too.", "Densities of states are of both spins, and are converged to about 5%, except beside narrow peaks and in dips. Those at the Fermi level are averaged over about 0.1 eV, so beside a steep edge they take in its tail.", "The rest of the states lies in shells that aren't named, such as most elements' outer s, or in no orbital, as between the atoms. Most metals' empty p shells aren't projected on, so their neighbours' counts and shares take in part of that weight.", "The remaining notes are on the crystal's structure and ground state.", "r²SCAN can give a metal moments that are too large, or that the real one lacks, and can choose the wrong order."], "structure": {"cell": {"a": 3.53, "c": 10.597}, "sites": [["Ni", "1a", 0, 0, 0], ["Ni", "2e", 0, 0.5, 0.5], ["Ni", "2g", 0, 0, 0.3335], ["Ni", "4i", 0, 0.5, 0.1674], ["Ga", "1c", 0.5, 0.5, 0], ["Al", "2h", 0.5, 0.5, 0.3336]], "relaxed_in": "r²SCAN", "starting_structure": "a calculated one from the Alexandria database"}, "values": {"filled_shells": {"Ni 3d": {"electrons_per_atom": 8.8, "centre_eV": -2.04, "lower_mark_eV": -3.9, "upper_mark_eV": -0.7}, "Ga 4s": {"electrons_per_atom": 1.3, "centre_eV": -7.4, "lower_mark_eV": -9.9, "upper_mark_eV": -1.9}, "Ga 4p": {"electrons_per_atom": 2.5, "centre_eV": -4.39, "lower_mark_eV": -7.5, "upper_mark_eV": -1.9}, "Al 3p": {"electrons_per_atom": 2.4, "centre_eV": -4.35, "lower_mark_eV": -7.4, "upper_mark_eV": -1.8}}, "states_at_the_fermi_level_per_eV_per_atom": 0.51, "mean_states_per_eV_per_atom_in_ranges_from_the_fermi_level": {"−1.5 to 0 eV": 1.88, "−0.3 to 0 eV": 0.51, "0 to 0.3 eV": 0.66, "0 to 1.5 eV": 0.43}, "shares_at_the_fermi_level_percent": {"Ni 3d": 80, "Al 3p": 4, "Ga 4p": 2, "Ga 4s": 2, "the rest": 12}, "states_at_the_fermi_level_per_eV_per_atom_of_its_element": {"Ni 3d": 0.55, "Ga 4s": 0.1, "Ga 4p": 0.13, "Al 3p": 0.13}}, "ground_state": {"method": "r²SCAN", "program": "our DFT code", "energy_above_hull_meV_per_atom": 0, "magnetic_order": "ferromagnetic"}, "notes_on_the_results": {"notes": ["Within 1.5 eV of the Fermi level the density of states, per eV and atom and averaged over about 0.1 eV, is highest (3.06) at −1.25 eV. It stays above half of that from −2.03 to −0.53 eV, which reaches beyond those 1.5 eV. Within 1.5 eV of the Fermi level it is lowest (0.27) at +0.65 eV."]}, "run_times": {"this_property": ["Our DFT code, r²SCAN single point with density of states (12 atoms, 400 k-points, 2,527-point k-mesh for the density of states, spin-polarised): 51 s on 16 vCPUs (AMD EPYC)."]}}